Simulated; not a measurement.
{"material": "amorphous Ge₀.₇Zr₀.₃O₂ on GaN", "family": "amorphous insulators on GaN and silicon carbide", "design": {"channel": "GaN", "host": "Ge", "guest": "Zr", "share": 0.3, "nitrogen": 0}, "what": "one periodic stack of amorphous Ge₀.₇Zr₀.₃O₂ and GaN(0001), with two interfaces", "formula": "Ga120Zr12Ge28H18N120O89", "method": "Quenched from the melt with the learned potential PET-MAD, and partly relaxed in r²SCAN with the channel's inner planes held. The barriers use this stack's line-up, HSE06 edges for the channel, and dielectric-dependent PBE0 edges for the vibrating glass. The channel is two mirrored halves, whose backs are capped with hydrogen and face each other across a gap.", "check_against_measurements": {"summary": "Barriers for holes were compared with 18 photoemission values from three groups, mostly of simple oxides on GaN. A change of insulator within one group's values was 0.63 eV off, against 1.03 eV for predicting no change, but among the metal oxides alone it was hardly better than predicting no change. Barriers for electrons failed the same check (1.6 eV off, no better than no change), and oxynitrides, the interface's own dipole and the other properties are unchecked.", "properties": {"barrier for holes": {"bar": "missed, with an error in a change of 0.63 eV, where 0.5 was allowed and predicting no change gives 1.03", "least_change_taken_as_resolved": "0.65 eV"}}, "failed": {"barrier for electrons": "an error in a change of 1.63 eV, against a bar of 0.50 and 1.60 for predicting no change"}}, "known_limit": "Against 12 measured cases on GaN and SiC, ten of this method's conduction edges were within about 0.8 eV, as often high as low. MgO's was about 3 eV too low, and that of an oxide of Al and Ti 1.5 eV too high. So a change in the barrier for electrons between insulators was no better than predicting none.", "caveats": ["By our own rule, a cell is partly crystallised if its cations' strongest Bragg peak is over half a perfect crystal's. Glassy ones have 0.15 to 0.4 of it, and some lie between.", "The hybrid's gaps of these glasses can miss those of real films by about 2 eV either way. Silica's is 9.9 eV against a measured 8.9 (Afanas'ev and Stesmans, 2000), and MgO's barriers on GaN are 2.3 eV for holes and 0.1 for electrons, against a measured 1.2 and 2.8 (Supardan and colleagues, 2019)."], "quench_ps": 13.8, "partly_crystallised": false, "strongest_bragg_peak_of_the_cations": 0.17, "barriers_ev": {"electrons": 1.854, "holes": 1.332}, "r2scan_gap_at_one_k_point_ev": 1.66, "largest_force_left_ev_angstrom": 0.135, "structure_from_learned_potential": {"lattice_angstrom": [[9.567, 5.524, 0.0], [-9.567, 5.524, 0.0], [0.0, 0.0, 48.515]], "sites_fractional": [["Ga", 1.0, 0.4965, 0.5776], ["Ga", 0.1686, 0.8368, 0.5772], ["Ga", 0.9937, 0.9985, 0.5789], ["Ga", 0.1701, 0.3366, 0.5803], ["Ga", 0.3383, 0.6646, 0.578], ["Ga", 0.3357, 0.166, 0.5761], ["Ga", 0.5009, 0.4957, 0.5749], ["Ga", 0.6649, 0.83, 0.5776], ["Ga", 0.4971, 0.9977, 0.579], ["Ga", 0.6661, 0.3322, 0.576], ["Ga", 0.837, 0.6672, 0.5785], ["Ga", 0.8296, 0.163, 0.5784], ["N", 0.1698, 0.6672, 0.5665], ["N", 0.3344, 0.9997, 0.5637], ["N", 0.1647, 0.1652, 0.567], ["N", 0.3335, 0.4977, 0.5639], ["N", 0.5007, 0.8337, 0.5651], ["N", 0.5001, 0.3298, 0.5627], ["N", 0.6693, 0.6655, 0.5653], ["N", 0.8306, 0.997, 0.5645], ["N", 0.6636, 0.1637, 0.5651], ["N", 0.8341, 0.5005, 0.5643], ["N", 0.9999, 0.8352, 0.565], ["N", 0.0004, 0.3286, 0.5657], ["Ga", 0.1673, 0.6668, 0.5252], ["Ga", 0.334, 1.0, 0.5242], ["Ga", 0.1659, 0.1667, 0.5256], ["Ga", 0.3325, 0.4993, 0.5243], ["Ga", 0.5001, 0.8337, 0.5249], ["Ga", 0.5001, 0.3326, 0.5235], ["Ga", 0.6678, 0.667, 0.5247], ["Ga", 0.8332, 0.9998, 0.5247], ["Ga", 0.666, 0.1657, 0.5249], ["Ga", 0.8335, 0.5005, 0.5245], ["Ga", 0.9998, 0.8339, 0.5249], ["Ga", 0.0003, 0.3322, 0.5253], ["N", 0.0, 0.5, 0.5116], ["N", 0.1667, 0.8333, 0.5116], ["N", 0.0, 0.0, 0.5116], ["N", 0.1667, 0.3333, 0.5116], ["N", 0.3333, 0.6667, 0.5116], ["N", 0.3333, 0.1667, 0.5116], ["N", 0.5, 0.5, 0.5116], ["N", 0.6667, 0.8333, 0.5116], ["N", 0.5, 0.0, 0.5116], ["N", 0.6667, 0.3333, 0.5116], ["N", 0.8333, 0.6667, 0.5116], ["N", 0.8333, 0.1667, 0.5116], ["Ga", 0.0, 0.5, 0.4713], ["Ga", 0.1667, 0.8333, 0.4713], ["Ga", 0.0, 0.0, 0.4713], ["Ga", 0.1667, 0.3333, 0.4713], ["Ga", 0.3333, 0.6667, 0.4713], ["Ga", 0.3333, 0.1667, 0.4713], ["Ga", 0.5, 0.5, 0.4713], ["Ga", 0.6667, 0.8333, 0.4713], ["Ga", 0.5, 0.0, 0.4713], ["Ga", 0.6667, 0.3333, 0.4713], ["Ga", 0.8333, 0.6667, 0.4713], ["Ga", 0.8333, 0.1667, 0.4713], ["N", 0.1667, 0.6667, 0.4581], ["N", 0.3333, 1.0, 0.4581], ["N", 0.1667, 0.1667, 0.4581], ["N", 0.3333, 0.5, 0.4581], ["N", 0.5, 0.8333, 0.4581], ["N", 0.5, 0.3333, 0.4581], ["N", 0.6667, 0.6667, 0.4581], ["N", 0.8333, 1.0, 0.4581], ["N", 0.6667, 0.1667, 0.4581], ["N", 0.8333, 0.5, 0.4581], ["N", 0.0, 0.8333, 0.4581], ["N", 1.0, 0.3333, 0.4581], ["Ga", 0.1667, 0.6667, 0.4177], ["Ga", 0.3333, 1.0, 0.4177], ["Ga", 0.1667, 0.1667, 0.4177], ["Ga", 0.3333, 0.5, 0.4177], ["Ga", 0.5, 0.8333, 0.4177], ["Ga", 0.5, 0.3333, 0.4177], ["Ga", 0.6667, 0.6667, 0.4177], ["Ga", 0.8333, 1.0, 0.4177], ["Ga", 0.6667, 0.1667, 0.4177], ["Ga", 0.8333, 0.5, 0.4177], ["Ga", 0.0, 0.8333, 0.4177], ["Ga", 1.0, 0.3333, 0.4177], ["N", 0.0, 0.5, 0.4045], ["N", 0.1667, 0.8333, 0.4045], ["N", 0.0, 0.0, 0.4045], ["N", 0.1667, 0.3333, 0.4045], ["N", 0.3333, 0.6667, 0.4045], ["N", 0.3333, 0.1667, 0.4045], ["N", 0.5, 0.5, 0.4045], ["N", 0.6667, 0.8333, 0.4045], ["N", 0.5, 0.0, 0.4045], ["N", 0.6667, 0.3333, 0.4045], ["N", 0.8333, 0.6667, 0.4045], ["N", 0.8333, 0.1667, 0.4045], ["Ga", 0.0, 0.5, 0.3642], ["Ga", 0.1667, 0.8333, 0.3642], ["Ga", 0.0, 0.0, 0.3642], ["Ga", 0.1667, 0.3333, 0.3642], ["Ga", 0.3333, 0.6667, 0.3642], ["Ga", 0.3333, 0.1667, 0.3642], ["Ga", 0.5, 0.5, 0.3642], ["Ga", 0.6667, 0.8333, 0.3642], ["Ga", 0.5, 0.0, 0.3642], ["Ga", 0.6667, 0.3333, 0.3642], ["Ga", 0.8333, 0.6667, 0.3642], ["Ga", 0.8333, 0.1667, 0.3642], ["N", 0.1667, 0.6667, 0.351], ["N", 0.3333, 1.0, 0.351], ["N", 0.1667, 0.1667, 0.351], ["N", 0.3333, 0.5, 0.351], ["N", 0.5, 0.8333, 0.351], ["N", 0.5, 0.3333, 0.351], ["N", 0.6667, 0.6667, 0.351], ["N", 0.8333, 1.0, 0.351], ["N", 0.6667, 0.1667, 0.351], ["N", 0.8333, 0.5, 0.351], ["N", 0.0, 0.8333, 0.351], ["N", 1.0, 0.3333, 0.351], ["H", 0.3333, 1.0, 0.33], ["H", 0.1667, 0.1667, 0.33], ["H", 0.3333, 0.5, 0.33], ["H", 0.5, 0.8333, 0.33], ["H", 0.6667, 0.6667, 0.33], ["H", 0.6667, 0.1667, 0.33], ["H", 0.8333, 0.5, 0.33], ["H", 0.0, 0.8333, 0.33], ["H", 1.0, 0.3333, 0.33], ["Ga", 0.0025, 0.4953, 0.9988], ["Ga", 0.1674, 0.8326, 0.9987], ["Ga", 0.0019, 0.9968, 0.0006], ["Ga", 0.1732, 0.3317, 0.002], ["Ga", 0.3352, 0.6686, 0.9975], ["Ga", 0.3375, 0.1711, 0.9995], ["Ga", 0.5032, 0.5014, 0.0012], ["Ga", 0.669, 0.8331, 0.0025], ["Ga", 0.501, 0.002, 0.9995], ["Ga", 0.6688, 0.3303, 0.9974], ["Ga", 0.8336, 0.665, 0.9994], ["Ga", 0.8363, 0.1626, 0.0032], ["N", 0.1668, 0.6645, 0.0122], ["N", 0.3352, 0.0022, 0.0125], ["N", 0.1687, 0.1637, 0.0137], ["N", 0.3344, 0.5029, 0.0131], ["N", 0.5013, 0.8352, 0.0125], ["N", 0.5067, 0.3354, 0.0132], ["N", 0.6698, 0.6678, 0.0147], ["N", 0.8357, 0.997, 0.0149], ["N", 0.6684, 0.1643, 0.0129], ["N", 0.8355, 0.4965, 0.0115], ["N", 0.0018, 0.83, 0.0129], ["N", 0.0041, 0.331, 0.0138], ["Ga", 0.1667, 0.6663, 0.0526], ["Ga", 0.3332, 0.0002, 0.053], ["Ga", 0.1671, 0.1659, 0.0537], ["Ga", 0.3339, 0.5015, 0.0534], ["Ga", 0.4996, 0.8335, 0.0532], ["Ga", 0.5015, 0.3336, 0.0532], ["Ga", 0.6676, 0.6667, 0.0541], ["Ga", 0.8339, 0.9993, 0.0545], ["Ga", 0.6661, 0.1665, 0.0534], ["Ga", 0.8335, 0.4992, 0.0524], ["Ga", 0.0003, 0.8323, 0.0531], ["Ga", 0.001, 0.334, 0.0539], ["N", 0.0, 0.5, 0.0667], ["N", 0.1667, 0.8333, 0.0667], ["N", 0.0, 0.0, 0.0667], ["N", 0.1667, 0.3333, 0.0667], ["N", 0.3333, 0.6667, 0.0667], ["N", 0.3333, 0.1667, 0.0667], ["N", 0.5, 0.5, 0.0667], ["N", 0.6667, 0.8333, 0.0667], ["N", 0.5, 0.0, 0.0667], ["N", 0.6667, 0.3333, 0.0667], ["N", 0.8333, 0.6667, 0.0667], ["N", 0.8333, 0.1667, 0.0667], ["Ga", 0.0, 0.5, 0.1071], ["Ga", 0.1667, 0.8333, 0.1071], ["Ga", 0.0, 0.0, 0.1071], ["Ga", 0.1667, 0.3333, 0.1071], ["Ga", 0.3333, 0.6667, 0.1071], ["Ga", 0.3333, 0.1667, 0.1071], ["Ga", 0.5, 0.5, 0.1071], ["Ga", 0.6667, 0.8333, 0.1071], ["Ga", 0.5, 0.0, 0.1071], ["Ga", 0.6667, 0.3333, 0.1071], ["Ga", 0.8333, 0.6667, 0.1071], ["Ga", 0.8333, 0.1667, 0.1071], ["N", 0.1667, 0.6667, 0.1203], ["N", 0.3333, 1.0, 0.1203], ["N", 0.1667, 0.1667, 0.1203], ["N", 0.3333, 0.5, 0.1203], ["N", 0.5, 0.8333, 0.1203], ["N", 0.5, 0.3333, 0.1203], ["N", 0.6667, 0.6667, 0.1203], ["N", 0.8333, 1.0, 0.1203], ["N", 0.6667, 0.1667, 0.1203], ["N", 0.8333, 0.5, 0.1203], ["N", 0.0, 0.8333, 0.1203], ["N", 1.0, 0.3333, 0.1203], ["Ga", 0.1667, 0.6667, 0.1606], ["Ga", 0.3333, 1.0, 0.1606], ["Ga", 0.1667, 0.1667, 0.1606], ["Ga", 0.3333, 0.5, 0.1606], ["Ga", 0.5, 0.8333, 0.1606], ["Ga", 0.5, 0.3333, 0.1606], ["Ga", 0.6667, 0.6667, 0.1606], ["Ga", 0.8333, 1.0, 0.1606], ["Ga", 0.6667, 0.1667, 0.1606], ["Ga", 0.8333, 0.5, 0.1606], ["Ga", 0.0, 0.8333, 0.1606], ["Ga", 1.0, 0.3333, 0.1606], ["N", 0.0, 0.5, 0.1738], ["N", 0.1667, 0.8333, 0.1738], ["N", 0.0, 0.0, 0.1738], ["N", 0.1667, 0.3333, 0.1738], ["N", 0.3333, 0.6667, 0.1738], ["N", 0.3333, 0.1667, 0.1738], ["N", 0.5, 0.5, 0.1738], ["N", 0.6667, 0.8333, 0.1738], ["N", 0.5, 0.0, 0.1738], ["N", 0.6667, 0.3333, 0.1738], ["N", 0.8333, 0.6667, 0.1738], ["N", 0.8333, 0.1667, 0.1738], ["Ga", 0.0, 0.5, 0.2141], ["Ga", 0.1667, 0.8333, 0.2141], ["Ga", 0.0, 0.0, 0.2141], ["Ga", 0.1667, 0.3333, 0.2141], ["Ga", 0.3333, 0.6667, 0.2141], ["Ga", 0.3333, 0.1667, 0.2141], ["Ga", 0.5, 0.5, 0.2141], ["Ga", 0.6667, 0.8333, 0.2141], ["Ga", 0.5, 0.0, 0.2141], ["Ga", 0.6667, 0.3333, 0.2141], ["Ga", 0.8333, 0.6667, 0.2141], ["Ga", 0.8333, 0.1667, 0.2141], ["N", 0.1667, 0.6667, 0.2273], ["N", 0.3333, 1.0, 0.2273], ["N", 0.1667, 0.1667, 0.2273], ["N", 0.3333, 0.5, 0.2273], ["N", 0.5, 0.8333, 0.2273], ["N", 0.5, 0.3333, 0.2273], ["N", 0.6667, 0.6667, 0.2273], ["N", 0.8333, 1.0, 0.2273], ["N", 0.6667, 0.1667, 0.2273], ["N", 0.8333, 0.5, 0.2273], ["N", 0.0, 0.8333, 0.2273], ["N", 1.0, 0.3333, 0.2273], ["H", 0.3333, 1.0, 0.2484], ["H", 0.1667, 0.1667, 0.2484], ["H", 0.3333, 0.5, 0.2484], ["H", 0.5, 0.8333, 0.2484], ["H", 0.6667, 0.6667, 0.2484], ["H", 0.6667, 0.1667, 0.2484], ["H", 0.8333, 0.5, 0.2484], ["H", 0.0, 0.8333, 0.2484], ["H", 1.0, 0.3333, 0.2484], ["Zr", 0.8424, 0.4918, 0.6377], ["O", 0.4418, 0.3277, 0.7079], ["Zr", 0.8414, 0.1389, 0.8903], ["O", 0.4979, 0.9667, 0.6988], ["O", 0.744, 0.4991, 0.7093], ["O", 0.8859, 0.873, 0.7616], ["O", 0.3792, 0.3364, 0.656], ["O", 0.8331, 0.9611, 0.9123], ["O", 0.6731, 0.2975, 0.9605], ["O", 0.5184, 0.7295, 0.8623], ["O", 0.0711, 0.1355, 0.8677], ["O", 0.9841, 0.6694, 0.6626], ["Ge", 0.2893, 0.8832, 0.8787], ["O", 0.9628, 0.6474, 0.7587], ["O", 0.6337, 0.9244, 0.6568], ["Ge", 0.2735, 0.2639, 0.9395], ["Zr", 0.6548, 0.1103, 0.6768], ["Ge", 0.8509, 0.9899, 0.9477], ["O", 0.2117, 0.7779, 0.7038], ["Ge", 0.6596, 0.6625, 0.9502], ["O", 0.1754, 0.89, 0.6139], ["O", 0.4885, 0.6649, 0.7644], ["O", 0.6387, 0.8672, 0.8106], ["O", 0.1321, 0.9312, 0.7826], ["O", 0.7937, 0.3373, 0.667], ["Ge", 0.0124, 0.3135, 0.9494], ["O", 0.9736, 0.4791, 0.6143], ["Ge", 0.3719, 0.791, 0.6949], ["O", 0.5462, 0.5773, 0.8145], ["O", 0.804, 0.6565, 0.9623], ["O", 0.0708, 0.4678, 0.8301], ["O", 0.2972, 0.7755, 0.7555], ["Ge", 0.7994, 0.0172, 0.8193], ["Ge", 0.5122, 0.532, 0.7789], ["O", 0.3616, 0.2219, 0.9632], ["O", 0.7747, 0.9856, 0.8594], ["Ge", 0.9672, 0.8792, 0.7956], ["O", 0.85, 0.0154, 0.7198], ["O", 0.432, 0.0168, 0.8612], ["O", 0.162, 0.2931, 0.8052], ["Ge", 0.9056, 0.0478, 0.7549], ["O", 0.6609, 0.6757, 0.7108], ["O", 0.7884, 0.1228, 0.6148], ["O", 0.3771, 0.1695, 0.6141], ["Ge", 0.943, 0.5992, 0.7938], ["O", 0.3424, 0.8561, 0.9111], ["O", 0.802, 0.7433, 0.857], ["Ge", 0.0353, 0.6722, 0.6969], ["O", 0.8743, 0.1972, 0.8247], ["O", 0.8143, 0.4427, 0.8066], ["O", 0.1982, 0.3626, 0.6179], ["Ge", 0.1842, 0.0955, 0.8846], ["O", 0.4751, 0.6024, 0.6577], ["Ge", 0.1979, 0.3263, 0.7712], ["O", 0.289, 0.426, 0.8602], ["O", 0.2256, 0.727, 0.861], ["Zr", 0.5577, 0.5029, 0.689], ["O", 0.991, 0.5021, 0.7066], ["Zr", 0.7218, 0.5495, 0.8429], ["Zr", 0.1026, 0.3024, 0.8433], ["Ge", 0.4975, 0.7642, 0.6408], ["O", 0.5178, 0.1979, 0.9097], ["O", 0.8718, 0.6802, 0.6167], ["O", 0.3506, 0.7105, 0.9604], ["O", 0.0087, 0.2484, 0.918], ["Zr", 0.7939, 0.6763, 0.7376], ["O", 0.1189, 0.6968, 0.8037], ["O", 0.869, 0.1508, 0.965], ["Ge", 0.5407, 0.1903, 0.8729], ["O", 0.707, 0.1947, 0.8722], ["O", 0.6153, 0.3189, 0.8462], ["O", 0.4812, 0.0074, 0.9592], ["O", 0.3555, 0.7637, 0.6591], ["Ge", 0.334, 0.6417, 0.7499], ["O", 0.2604, 0.023, 0.7266], ["Ge", 0.1942, 0.6433, 0.8295], ["O", 0.3478, 0.6681, 0.8135], ["Zr", 0.7012, 0.7927, 0.8816], ["O", 0.9925, 0.9924, 0.963], ["O", 0.2204, 0.9861, 0.6603], ["O", 0.8736, 0.7052, 0.8072], ["O", 0.6643, 0.3458, 0.6142], ["O", 0.1222, 0.15, 0.691], ["O", 0.3752, 0.3701, 0.768], ["Ge", 0.7973, 0.9943, 0.634], ["O", 0.8656, 0.1106, 0.6656], ["Ge", 0.5123, 0.7158, 0.8271], ["O", 0.1934, 0.4728, 0.7566], ["O", 0.9925, 0.7781, 0.7164], ["Ge", 0.8098, 0.3866, 0.7031], ["O", 0.3766, 0.6589, 0.7136], ["O", 0.1579, 0.9287, 0.8786], ["O", 0.4925, 0.4556, 0.6121], ["Ge", 0.6002, 0.1616, 0.9371], ["O", 0.4956, 0.157, 0.6573], ["O", 0.663, 0.8255, 0.6164], ["Zr", 0.2947, 0.1412, 0.695], ["O", 0.3605, 0.2234, 0.873], ["O", 0.7265, 0.2136, 0.7131], ["Ge", 0.4034, 0.4031, 0.8809], ["Ge", 0.3622, 0.4648, 0.6329], ["O", 0.0844, 0.1777, 0.7515], ["O", 0.649, 0.68, 0.9161], ["Ge", 0.3442, 0.013, 0.6333], ["Zr", 0.0096, 0.8507, 0.6413], ["O", 0.7059, 0.1048, 0.9228], ["O", 0.0084, 0.4566, 0.9615], ["O", 0.8722, 0.5327, 0.859], ["O", 0.1724, 0.3206, 0.9622], ["O", 0.45, 0.9562, 0.6163], ["Zr", 0.1669, 0.8476, 0.7491], ["O", 0.1836, 0.8428, 0.9611], ["O", 0.6652, 0.5493, 0.7656], ["O", 0.9487, 0.9933, 0.8163], ["O", 0.6962, 0.8436, 0.9632], ["O", 0.6487, 0.4669, 0.6562], ["Ge", 0.5144, 0.3201, 0.6357], ["Ge", 0.9435, 0.0448, 0.6893], ["O", 0.9487, 0.9794, 0.6181], ["O", 0.5036, 0.5429, 0.965], ["O", 0.3648, 0.401, 0.9163], ["O", 0.9689, 0.3208, 0.8713], ["O", 0.9078, 0.8948, 0.6699], ["Zr", 0.8397, 0.3503, 0.8443], ["Ge", 0.3256, 0.8413, 0.9467], ["O", 0.5746, 0.5129, 0.8723], ["O", 0.1758, 0.1123, 0.9202], ["O", 0.3866, 0.6426, 0.6141], ["O", 0.8067, 0.0652, 0.7792]]}, "structure_after_r2scan": {"lattice_angstrom": [[9.567, 5.524, 0.0], [-9.567, 5.524, 0.0], [0.0, 0.0, 48.515]], "sites_fractional": [["Ga", 0.9996, 0.4975, 0.5782], ["Ga", 0.1681, 0.8381, 0.5776], ["Ga", 0.9931, 0.9999, 0.5792], ["Ga", 0.1698, 0.3377, 0.5805], ["Ga", 0.3377, 0.6656, 0.5783], ["Ga", 0.3352, 0.1672, 0.5763], ["Ga", 0.5006, 0.497, 0.5751], ["Ga", 0.6644, 0.8311, 0.578], ["Ga", 0.4966, 0.9985, 0.5793], ["Ga", 0.6659, 0.3335, 0.5762], ["Ga", 0.8369, 0.6685, 0.5788], ["Ga", 0.8287, 0.1641, 0.5785], ["N", 0.1693, 0.6683, 0.5667], ["N", 0.3342, 0.0007, 0.5639], ["N", 0.1644, 0.1664, 0.5671], ["N", 0.3334, 0.499, 0.5641], ["N", 0.5003, 0.8346, 0.5652], ["N", 0.4998, 0.3312, 0.5629], ["N", 0.669, 0.6668, 0.5654], ["N", 0.8299, 0.998, 0.5647], ["N", 0.6629, 0.1648, 0.5652], ["N", 0.8342, 0.5018, 0.5645], ["N", 0.9998, 0.8367, 0.5652], ["N", 0.0, 0.3298, 0.566], ["Ga", 0.1673, 0.667, 0.5254], ["Ga", 0.3341, 0.0001, 0.5244], ["Ga", 0.1658, 0.1668, 0.5256], ["Ga", 0.3325, 0.4995, 0.5244], ["Ga", 0.5001, 0.8339, 0.525], ["Ga", 0.5002, 0.3328, 0.5236], ["Ga", 0.6678, 0.6673, 0.5248], ["Ga", 0.833, 0.9998, 0.5248], ["Ga", 0.6658, 0.1658, 0.525], ["Ga", 0.8336, 0.5007, 0.5247], ["Ga", 0.9998, 0.8341, 0.525], ["Ga", 0.0002, 0.3325, 0.5254], ["N", 0.0, 0.5, 0.5116], ["N", 0.1667, 0.8333, 0.5116], ["N", 0.0, 0.0, 0.5116], ["N", 0.1667, 0.3333, 0.5116], ["N", 0.3333, 0.6667, 0.5116], ["N", 0.3333, 0.1667, 0.5116], ["N", 0.5, 0.5, 0.5116], ["N", 0.6667, 0.8333, 0.5116], ["N", 0.5, 0.0, 0.5116], ["N", 0.6667, 0.3333, 0.5116], ["N", 0.8333, 0.6667, 0.5116], ["N", 0.8333, 0.1667, 0.5116], ["Ga", 0.0, 0.5, 0.4713], ["Ga", 0.1667, 0.8333, 0.4713], ["Ga", 0.0, 0.0, 0.4713], ["Ga", 0.1667, 0.3333, 0.4713], ["Ga", 0.3333, 0.6667, 0.4713], ["Ga", 0.3333, 0.1667, 0.4713], ["Ga", 0.5, 0.5, 0.4713], ["Ga", 0.6667, 0.8333, 0.4713], ["Ga", 0.5, 0.0, 0.4713], ["Ga", 0.6667, 0.3333, 0.4713], ["Ga", 0.8333, 0.6667, 0.4713], ["Ga", 0.8333, 0.1667, 0.4713], ["N", 0.1667, 0.6667, 0.4581], ["N", 0.3333, 1.0, 0.4581], ["N", 0.1667, 0.1667, 0.4581], ["N", 0.3333, 0.5, 0.4581], ["N", 0.5, 0.8333, 0.4581], ["N", 0.5, 0.3333, 0.4581], ["N", 0.6667, 0.6667, 0.4581], ["N", 0.8333, 1.0, 0.4581], ["N", 0.6667, 0.1667, 0.4581], ["N", 0.8333, 0.5, 0.4581], ["N", 0.0, 0.8333, 0.4581], ["N", 1.0, 0.3333, 0.4581], ["Ga", 0.1667, 0.6667, 0.4177], ["Ga", 0.3333, 1.0, 0.4177], ["Ga", 0.1667, 0.1667, 0.4177], ["Ga", 0.3333, 0.5, 0.4177], ["Ga", 0.5, 0.8333, 0.4177], ["Ga", 0.5, 0.3333, 0.4177], ["Ga", 0.6667, 0.6667, 0.4177], ["Ga", 0.8333, 1.0, 0.4177], ["Ga", 0.6667, 0.1667, 0.4177], ["Ga", 0.8333, 0.5, 0.4177], ["Ga", 0.0, 0.8333, 0.4177], ["Ga", 1.0, 0.3333, 0.4177], ["N", 0.0, 0.5, 0.4045], ["N", 0.1667, 0.8333, 0.4045], ["N", 0.0, 0.0, 0.4045], ["N", 0.1667, 0.3333, 0.4045], ["N", 0.3333, 0.6667, 0.4045], ["N", 0.3333, 0.1667, 0.4045], ["N", 0.5, 0.5, 0.4045], ["N", 0.6667, 0.8333, 0.4045], ["N", 0.5, 0.0, 0.4045], ["N", 0.6667, 0.3333, 0.4045], ["N", 0.8333, 0.6667, 0.4045], ["N", 0.8333, 0.1667, 0.4045], ["Ga", 0.0, 0.5, 0.3642], ["Ga", 0.1667, 0.8333, 0.3642], ["Ga", 0.0, 0.0, 0.3642], ["Ga", 0.1667, 0.3333, 0.3642], ["Ga", 0.3333, 0.6667, 0.3642], ["Ga", 0.3333, 0.1667, 0.3642], ["Ga", 0.5, 0.5, 0.3642], ["Ga", 0.6667, 0.8333, 0.3642], ["Ga", 0.5, 0.0, 0.3642], ["Ga", 0.6667, 0.3333, 0.3642], ["Ga", 0.8333, 0.6667, 0.3642], ["Ga", 0.8333, 0.1667, 0.3642], ["N", 0.1667, 0.6667, 0.351], ["N", 0.3333, 1.0, 0.351], ["N", 0.1667, 0.1667, 0.351], ["N", 0.3333, 0.5, 0.351], ["N", 0.5, 0.8333, 0.351], ["N", 0.5, 0.3333, 0.351], ["N", 0.6667, 0.6667, 0.351], ["N", 0.8333, 1.0, 0.351], ["N", 0.6667, 0.1667, 0.351], ["N", 0.8333, 0.5, 0.351], ["N", 0.0, 0.8333, 0.351], ["N", 1.0, 0.3333, 0.351], ["H", 0.3333, 1.0, 0.33], ["H", 0.1667, 0.1667, 0.33], ["H", 0.3333, 0.5, 0.33], ["H", 0.5, 0.8333, 0.33], ["H", 0.6667, 0.6667, 0.33], ["H", 0.6667, 0.1667, 0.33], ["H", 0.8333, 0.5, 0.33], ["H", 0.0, 0.8333, 0.33], ["H", 1.0, 0.3333, 0.33], ["Ga", 0.0011, 0.497, 0.9993], ["Ga", 0.1653, 0.8335, 0.9993], ["Ga", 0.0002, 0.9974, 0.0006], ["Ga", 0.1709, 0.3325, 0.0019], ["Ga", 0.334, 0.6703, 0.9975], ["Ga", 0.3356, 0.1723, 0.9994], ["Ga", 0.5015, 0.5025, 0.0012], ["Ga", 0.6676, 0.834, 0.0026], ["Ga", 0.4989, 0.0031, 0.9995], ["Ga", 0.6669, 0.3318, 0.9978], ["Ga", 0.8317, 0.6654, 0.9996], ["Ga", 0.8348, 0.1636, 0.0034], ["N", 0.166, 0.6657, 0.0125], ["N", 0.3337, 0.0037, 0.0127], ["N", 0.1671, 0.1648, 0.0137], ["N", 0.3327, 0.5037, 0.013], ["N", 0.5003, 0.8367, 0.0126], ["N", 0.5046, 0.3364, 0.0132], ["N", 0.6682, 0.6687, 0.0148], ["N", 0.8345, 0.9981, 0.015], ["N", 0.667, 0.1653, 0.0129], ["N", 0.834, 0.4976, 0.0119], ["N", 0.9996, 0.8307, 0.0131], ["N", 0.0026, 0.3318, 0.014], ["Ga", 0.1667, 0.6665, 0.0527], ["Ga", 0.3331, 0.0006, 0.053], ["Ga", 0.167, 0.1661, 0.0537], ["Ga", 0.3336, 0.5015, 0.0533], ["Ga", 0.4994, 0.8337, 0.0531], ["Ga", 0.5011, 0.3337, 0.0531], ["Ga", 0.6673, 0.6668, 0.0541], ["Ga", 0.8338, 0.9994, 0.0545], ["Ga", 0.6657, 0.1665, 0.0534], ["Ga", 0.8332, 0.4995, 0.0525], ["Ga", 0.9999, 0.8325, 0.0532], ["Ga", 0.0009, 0.3341, 0.0539], ["N", 0.0, 0.5, 0.0667], ["N", 0.1667, 0.8333, 0.0667], ["N", 0.0, 0.0, 0.0667], ["N", 0.1667, 0.3333, 0.0667], ["N", 0.3333, 0.6667, 0.0667], ["N", 0.3333, 0.1667, 0.0667], ["N", 0.5, 0.5, 0.0667], ["N", 0.6667, 0.8333, 0.0667], ["N", 0.5, 0.0, 0.0667], ["N", 0.6667, 0.3333, 0.0667], ["N", 0.8333, 0.6667, 0.0667], ["N", 0.8333, 0.1667, 0.0667], ["Ga", 0.0, 0.5, 0.1071], ["Ga", 0.1667, 0.8333, 0.1071], ["Ga", 0.0, 0.0, 0.1071], ["Ga", 0.1667, 0.3333, 0.1071], ["Ga", 0.3333, 0.6667, 0.1071], ["Ga", 0.3333, 0.1667, 0.1071], ["Ga", 0.5, 0.5, 0.1071], ["Ga", 0.6667, 0.8333, 0.1071], ["Ga", 0.5, 0.0, 0.1071], ["Ga", 0.6667, 0.3333, 0.1071], ["Ga", 0.8333, 0.6667, 0.1071], ["Ga", 0.8333, 0.1667, 0.1071], ["N", 0.1667, 0.6667, 0.1203], ["N", 0.3333, 1.0, 0.1203], ["N", 0.1667, 0.1667, 0.1203], ["N", 0.3333, 0.5, 0.1203], ["N", 0.5, 0.8333, 0.1203], ["N", 0.5, 0.3333, 0.1203], ["N", 0.6667, 0.6667, 0.1203], ["N", 0.8333, 1.0, 0.1203], ["N", 0.6667, 0.1667, 0.1203], ["N", 0.8333, 0.5, 0.1203], ["N", 0.0, 0.8333, 0.1203], ["N", 1.0, 0.3333, 0.1203], ["Ga", 0.1667, 0.6667, 0.1606], ["Ga", 0.3333, 1.0, 0.1606], ["Ga", 0.1667, 0.1667, 0.1606], ["Ga", 0.3333, 0.5, 0.1606], ["Ga", 0.5, 0.8333, 0.1606], ["Ga", 0.5, 0.3333, 0.1606], ["Ga", 0.6667, 0.6667, 0.1606], ["Ga", 0.8333, 1.0, 0.1606], ["Ga", 0.6667, 0.1667, 0.1606], ["Ga", 0.8333, 0.5, 0.1606], ["Ga", 0.0, 0.8333, 0.1606], ["Ga", 1.0, 0.3333, 0.1606], ["N", 0.0, 0.5, 0.1738], ["N", 0.1667, 0.8333, 0.1738], ["N", 0.0, 0.0, 0.1738], ["N", 0.1667, 0.3333, 0.1738], ["N", 0.3333, 0.6667, 0.1738], ["N", 0.3333, 0.1667, 0.1738], ["N", 0.5, 0.5, 0.1738], ["N", 0.6667, 0.8333, 0.1738], ["N", 0.5, 0.0, 0.1738], ["N", 0.6667, 0.3333, 0.1738], ["N", 0.8333, 0.6667, 0.1738], ["N", 0.8333, 0.1667, 0.1738], ["Ga", 0.0, 0.5, 0.2141], ["Ga", 0.1667, 0.8333, 0.2141], ["Ga", 0.0, 0.0, 0.2141], ["Ga", 0.1667, 0.3333, 0.2141], ["Ga", 0.3333, 0.6667, 0.2141], ["Ga", 0.3333, 0.1667, 0.2141], ["Ga", 0.5, 0.5, 0.2141], ["Ga", 0.6667, 0.8333, 0.2141], ["Ga", 0.5, 0.0, 0.2141], ["Ga", 0.6667, 0.3333, 0.2141], ["Ga", 0.8333, 0.6667, 0.2141], ["Ga", 0.8333, 0.1667, 0.2141], ["N", 0.1667, 0.6667, 0.2273], ["N", 0.3333, 1.0, 0.2273], ["N", 0.1667, 0.1667, 0.2273], ["N", 0.3333, 0.5, 0.2273], ["N", 0.5, 0.8333, 0.2273], ["N", 0.5, 0.3333, 0.2273], ["N", 0.6667, 0.6667, 0.2273], ["N", 0.8333, 1.0, 0.2273], ["N", 0.6667, 0.1667, 0.2273], ["N", 0.8333, 0.5, 0.2273], ["N", 0.0, 0.8333, 0.2273], ["N", 1.0, 0.3333, 0.2273], ["H", 0.3333, 1.0, 0.2484], ["H", 0.1667, 0.1667, 0.2484], ["H", 0.3333, 0.5, 0.2484], ["H", 0.5, 0.8333, 0.2484], ["H", 0.6667, 0.6667, 0.2484], ["H", 0.6667, 0.1667, 0.2484], ["H", 0.8333, 0.5, 0.2484], ["H", 0.0, 0.8333, 0.2484], ["H", 1.0, 0.3333, 0.2484], ["Zr", 0.8413, 0.4955, 0.638], ["O", 0.4355, 0.3328, 0.7086], ["Zr", 0.8277, 0.1449, 0.891], ["O", 0.4906, 0.9759, 0.6983], ["O", 0.7357, 0.5008, 0.7102], ["O", 0.8747, 0.8802, 0.7614], ["O", 0.3781, 0.34, 0.6561], ["O", 0.8262, 0.9685, 0.9126], ["O", 0.6642, 0.3014, 0.9609], ["O", 0.5065, 0.7387, 0.863], ["O", 0.0619, 0.1405, 0.8674], ["O", 0.9775, 0.6731, 0.6633], ["Ge", 0.2785, 0.8879, 0.8792], ["O", 0.952, 0.6557, 0.7599], ["O", 0.6316, 0.9271, 0.6576], ["Ge", 0.2692, 0.2686, 0.9394], ["Zr", 0.6518, 0.115, 0.6769], ["Ge", 0.8483, 0.992, 0.9478], ["O", 0.2058, 0.7867, 0.7037], ["Ge", 0.6577, 0.6643, 0.9501], ["O", 0.1748, 0.8919, 0.6143], ["O", 0.4776, 0.6769, 0.7656], ["O", 0.621, 0.8796, 0.8114], ["O", 0.1194, 0.9397, 0.7832], ["O", 0.7928, 0.3434, 0.6677], ["Ge", 0.007, 0.3169, 0.9494], ["O", 0.9733, 0.4826, 0.6149], ["Ge", 0.3656, 0.7992, 0.6949], ["O", 0.5355, 0.5893, 0.8151], ["O", 0.7995, 0.6551, 0.9626], ["O", 0.0552, 0.4738, 0.8306], ["O", 0.2821, 0.7812, 0.7569], ["Ge", 0.7843, 0.0258, 0.8195], ["Ge", 0.5012, 0.5432, 0.7795], ["O", 0.3561, 0.2253, 0.9632], ["O", 0.7641, 0.9937, 0.86], ["Ge", 0.9536, 0.8891, 0.7957], ["O", 0.8434, 0.0216, 0.7191], ["O", 0.4201, 0.0223, 0.8618], ["O", 0.1499, 0.3027, 0.8056], ["Ge", 0.8943, 0.056, 0.7545], ["O", 0.6519, 0.6784, 0.7109], ["O", 0.7851, 0.125, 0.6148], ["O", 0.3753, 0.1727, 0.6142], ["Ge", 0.9305, 0.6098, 0.795], ["O", 0.3349, 0.8632, 0.9115], ["O", 0.7892, 0.7506, 0.8572], ["Ge", 0.0292, 0.6784, 0.6977], ["O", 0.8576, 0.2047, 0.8245], ["O", 0.7983, 0.4555, 0.808], ["O", 0.197, 0.3647, 0.6181], ["Ge", 0.1741, 0.1011, 0.8846], ["O", 0.4717, 0.6059, 0.6581], ["Ge", 0.1865, 0.3358, 0.7715], ["O", 0.2737, 0.4325, 0.8612], ["O", 0.2131, 0.729, 0.8625], ["Zr", 0.554, 0.5054, 0.689], ["O", 0.9851, 0.5091, 0.708], ["Zr", 0.7096, 0.5565, 0.8431], ["Zr", 0.089, 0.3082, 0.8438], ["Ge", 0.4942, 0.7679, 0.6413], ["O", 0.5035, 0.2015, 0.9104], ["O", 0.8704, 0.6831, 0.6169], ["O", 0.347, 0.7158, 0.9607], ["O", 0.0003, 0.2566, 0.9176], ["Zr", 0.7844, 0.6824, 0.7381], ["O", 0.1041, 0.7084, 0.8062], ["O", 0.8672, 0.1525, 0.9653], ["Ge", 0.5267, 0.1964, 0.8733], ["O", 0.6939, 0.2028, 0.8735], ["O", 0.6018, 0.3245, 0.8467], ["O", 0.4729, 0.0112, 0.9597], ["O", 0.3517, 0.7677, 0.6593], ["Ge", 0.3232, 0.6512, 0.7505], ["O", 0.2518, 0.0301, 0.7271], ["Ge", 0.1798, 0.6488, 0.8305], ["O", 0.3331, 0.6741, 0.8144], ["Zr", 0.6906, 0.8001, 0.882], ["O", 0.9886, 0.9922, 0.9631], ["O", 0.2191, 0.9914, 0.6605], ["O", 0.8608, 0.7164, 0.8076], ["O", 0.6642, 0.3498, 0.6143], ["O", 0.1202, 0.1584, 0.6918], ["O", 0.3646, 0.3809, 0.769], ["Ge", 0.7949, 0.9976, 0.6342], ["O", 0.8655, 0.1147, 0.6651], ["Ge", 0.4989, 0.7256, 0.8277], ["O", 0.1826, 0.4824, 0.7571], ["O", 0.9845, 0.7832, 0.7171], ["Ge", 0.8049, 0.3914, 0.7037], ["O", 0.3704, 0.6702, 0.7146], ["O", 0.1471, 0.9331, 0.8796], ["O", 0.4907, 0.4584, 0.6124], ["Ge", 0.5888, 0.1663, 0.9373], ["O", 0.4952, 0.1623, 0.6571], ["O", 0.6606, 0.8289, 0.6169], ["Zr", 0.2911, 0.1468, 0.6953], ["O", 0.3505, 0.2297, 0.8733], ["O", 0.7222, 0.2172, 0.7132], ["Ge", 0.3907, 0.4093, 0.8809], ["Ge", 0.3604, 0.4677, 0.6332], ["O", 0.0733, 0.1862, 0.752], ["O", 0.6496, 0.6845, 0.916], ["Ge", 0.3431, 0.017, 0.6336], ["Zr", 0.0084, 0.8548, 0.6415], ["O", 0.6969, 0.1109, 0.9239], ["O", 0.0041, 0.4593, 0.9622], ["O", 0.856, 0.5373, 0.8604], ["O", 0.1663, 0.3221, 0.9622], ["O", 0.4498, 0.9599, 0.6168], ["Zr", 0.1554, 0.8564, 0.7502], ["O", 0.1761, 0.8433, 0.9618], ["O", 0.655, 0.561, 0.7665], ["O", 0.9331, 0.0009, 0.8167], ["O", 0.6941, 0.8451, 0.9634], ["O", 0.6471, 0.4695, 0.6563], ["Ge", 0.5136, 0.3239, 0.6356], ["Ge", 0.9424, 0.0511, 0.6894], ["O", 0.9465, 0.9822, 0.6182], ["O", 0.5014, 0.5466, 0.9652], ["O", 0.3582, 0.4077, 0.9166], ["O", 0.9546, 0.3244, 0.8714], ["O", 0.9104, 0.9009, 0.6704], ["Zr", 0.8244, 0.3566, 0.8449], ["Ge", 0.3186, 0.8446, 0.9469], ["O", 0.5609, 0.5203, 0.8722], ["O", 0.1659, 0.1187, 0.9202], ["O", 0.3838, 0.6458, 0.6146], ["O", 0.7928, 0.0703, 0.7785]]}, "definitions": "The barrier for holes is the channel's valence edge less the insulator's, and that for electrons is the insulator's conduction edge less the channel's. By our own rule, the glass's valence edge passes over one filled level for every 20 anions, which in oxides usually puts it 0.2 to 0.7 eV under the highest, and with nitrogen can put it further. Its conduction edge passes over up to as many empty levels that are spread over fewer than ten atoms.", "run_times": ["r²SCAN and HSE06 on the channel's crystal (4 atoms): 11 s on 16 vCPUs (Intel Xeon).", "melt, quench and vibrations of the glass with PET-MAD, 6 runs (111 atoms): 2,036 to 2,471 s each on 4 vCPUs (AMD EPYC).", "r²SCAN relaxation of the glass in the DFT code, 6 runs (111 atoms): 193 to 718 s each on 16 vCPUs (AMD EPYC, Intel Xeon).", "levels of the glass in the DFT code, once with HSE06 and twice with dielectric-dependent PBE0, 6 runs (111 atoms): 294 to 1,999 s each on 16 vCPUs (AMD EPYC, Intel Xeon).", "melt and quench of the insulator on the channel with PET-MAD, 10 runs (297 atoms): 1,372 to 2,050 s each on 16 vCPUs (AMD EPYC).", "r²SCAN relaxation of the stack in the DFT code, 10 runs (387 atoms): 404 to 2,737 s each on 16 vCPUs (AMD EPYC, Intel Xeon)."]}